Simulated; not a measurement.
{"formula": "MgAu3Al", "space_group": "Pmmm", "property": "orbital make-up of the electronic states", "method": {"name": "r²SCAN, with Löwdin's projections of the states", "program": "our DFT code", "known_error": "In our tests on 61 crystals, our DFT code and VASP agreed within 0.05 eV on a centre and 1 point on a share nine times in ten, but another choice of orbitals often changes a share by 10 to 60% of itself, and typically moves a centre by 0.1 eV, or by 0.3 for an early metal's d and 0.7 for a metal's p."}, "notes": ["Our DFT code projects the states on free atoms' orbitals, made orthogonal by Löwdin's method, and our own script averages over energy, so counts and shares are approximate.", "A shell's centre is the mean energy of the middle 80% of its filled states, over all its element's atoms, and its marks are the means around their 10% and 90% points. Its count includes its share of the bonds, so a formally empty shell has one too.", "Energies are from the Fermi level, and states are counted down to −12 eV, or −17 for Al 3p. A shell may have gaps between its marks, so its centre is a mean and needn't be a level. Weight in a distant band can pull a mark far out, and the centre too.", "Densities of states are of both spins, and are converged to about 5%, except beside narrow peaks and in dips. Those at the Fermi level are averaged over about 0.1 eV, so beside a steep edge they take in its tail.", "These states are calculated without spin–orbit coupling, which would split Au 5d."], "caution": "Some of these results are doubtful; see the notes after them.", "values": {"filled_shells": {"Au 5d": {"electrons_per_atom": 9.7, "centre_eV": -5.21, "lower_mark_eV": -6.7, "upper_mark_eV": -3.7}, "Al 3p": {"electrons_per_atom": 2.6, "centre_eV": -4.42, "lower_mark_eV": -8.3, "upper_mark_eV": -0.7}}, "states_at_the_fermi_level_per_eV_per_atom": 0.27, "mean_states_per_eV_per_atom_in_ranges_from_the_fermi_level": {"−1.5 to 0 eV": 0.27, "−0.3 to 0 eV": 0.26, "0 to 0.3 eV": 0.28, "0 to 1.5 eV": 0.29}, "shares_at_the_fermi_level_percent": {"Al 3p": 27, "Au 5d": 16, "the rest": 57}, "states_at_the_fermi_level_per_eV_per_atom_of_its_element": {"Au 5d": 0.069, "Al 3p": 0.36}}, "structure": {"cell": {"a": 3.148, "b": 4.16, "c": 6.909}, "sites": [["Mg", "1a", 0, 0, 0], ["Au", "1d", 0.5, 0, 0.5], ["Au", "2t", 0.5, 0.5, 0.1957], ["Al", "1g", 0, 0.5, 0.5]], "relaxed_in": "r²SCAN", "starting_structure": "a calculated one from the Alexandria database"}, "ground_state": {"method": "r²SCAN", "program": "our DFT code", "energy_above_hull_meV_per_atom": 57, "magnetic_order": "none"}, "notes_on_the_results": {"notes": ["Within 1.5 eV of the Fermi level the density of states, per eV and atom and averaged over about 0.1 eV, is highest (0.31) at +0.60 eV. Within 1.5 eV of the Fermi level it is lowest (0.24) at −1.25 eV.", "The rest of the states lies in shells that aren't named, such as most elements' outer s, or in no orbital, as between the atoms. At the Fermi level it is so large that the named shells are a poor description. Most metals' empty p shells aren't projected on, so their neighbours' counts and shares take in part of that weight."]}, "run_times": {"this_property": ["Our DFT code, r²SCAN single point with density of states (5 atoms, 495 k-points, 3,360-point k-mesh for the density of states): 12 s on 16 vCPUs (AMD EPYC)."]}}